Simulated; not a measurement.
{"film": "Ru", "face": "Ru(0001)", "precursor": "Ru(acac)2(CO)2", "co_reactants": ["AlH3(N(CH3)3)"], "abbreviations": {"Hacac": "acetylacetone (enol), C5H8O2", "acac": "acetylacetonate, C5H7O2"}, "about": "A calculated cycle of thermal atomic layer deposition (ALD), in growth on one face of the film itself, so it says nothing of nucleation on another material. Its values are calculated, and use a measurement only where they say so. The precursor and the process may never have been tried, and volatility wasn't calculated. * marks an adsorbed species, (g) a gas and (s) a solid. Formulas show which atoms are joined, and no multiple bonds.", "caveat": "In rev-vdW-DF2's tests of this slab with Cl, CO and an adatom, a finer k-mesh than the energies' moved an energy of adsorption by up to 0.01 eV (0.5%), a wider cell (where the site was the same) by 0.01 eV (0.6%), and more held layers by 0.07 eV (3.3%), where the percentages are of those energies' mean size.", "series": ["Thermal ALD on Ru(0001) with AlH3(N(CH3)3), in which the metal's precursor changes", "Thermal ALD on Ru(0001) from Ru(acac)2(CO)2, in which the co-reactant changes", "Thermal ALD from Ru(acac)2(CO)2 and AlH3(N(CH3)3), in which the film or its face changes"], "conditions": "Ru(acac)2(CO)2 at 10 Pa for 2 s, then AlH3(N(CH3)3) at 100 Pa for 10 s, each followed by 5 s in vacuum.", "method": {"slab": "The slab was cut from the crystal at rev-vdW-DF2's lattice (a = 2.711, c = 4.276 Å), and is 6.4 Å thick, with its lowest 50% of atoms held.", "dft": "Plane-wave PAW DFT in our DFT code. Each adsorbed fragment and each step was calculated alone on a slab about 11 to 14 Å wide. Learned potentials proposed poses and paths, and rev-vdW-DF2 gave the structures and the adsorbates' harmonic vibrations. r²SCAN+rVV10, optB88-vdW and RPBE are single points on those. optB88-vdW is close kin to rev-vdW-DF2, so their agreement shows little. RPBE has no dispersion, and can leave a molecule unbound on those structures, which acts as a false barrier to its landing, so its kinetics means little for bulky precursors.", "network": "The steps were listed by rule: the loss of each ligand, the scissions of small fragments, chosen transfers of H and of ligands, and the ways to volatile products. A step outside that list may be faster. A metal complex or silane that any of our cycles doses is taken only in the pose in which it lands, even where a step makes it on the face. Some have a form that is lower by 0.2 to about 2 eV, so such a step can be far too slow. A larger ligand breaks down only by the one or two routes that a rough search with the learned potential PET-MAD found easiest, and takes H in one order. That choice matters: for one Ru precursor, adding other cycles' carbon fragments cut the growth 7 to 600 times, and the precursor's own deposition thousands of times. The co-reactant by itself runs on all this cycle's steps, which depend on the precursor's ligands, so its own deposit, and whether growth counts as self-limited, can differ greatly between cycles on one face.", "rates": "Harmonic transition-state theory, on the adsorbates' own modes less a saddle's lowest, with those under 50 cm⁻¹ raised to that, and ideal gases with their full entropy. There's no tunnelling, and equivalent paths count once. Diffusion and a molecule's landing in its adsorbed state are assumed to have no barrier. An atom joins or leaves a solid, with no barrier, as a bare adatom. On a flat face a lone one usually lies well above the solid, so the last ligand may leave more easily at a real step or island. A metal atom can also do so with one of the face's O, as at a kink, and in a further run with one halogen. Either can give etching, which may or may not be real. Where DFT's layers of a compound film's own elements, or of Al or Zn, gather into islands, atoms also pass straight between those and the solids, which can speed etching as well as growth, though a step's values are a lone adatom's. Other atoms first have to leave theirs.", "simulation": "Our own mean-field rate equations, with 15 sites a nm² and nothing fitted to measurements, ran from the clean face for up to 100 cycles. Residues can go on building up for thousands, so even a growth that isn't marked as still changing may later fall, or stop. By-products never return, one with a metal, Si or B but no C or H leaves no faster than its vapour pressure in that functional allows (where it isn't also a reactant, and the calculated solids and 100 Pa of O2 can make it up; RPBE's is often many powers of ten above the others', and can give false etching), and the face keeps its structure. In a cycle, residues stay on top and block the face, and a solid that their chemical potentials favour is only noted. The precursor was also run by itself, on the steps that all its cycles on this face share, and once more with its metal's carbides, nitrides, oxides and phosphides free to grow and one atomic layer of the film within reach. Any carbon of its own can also become graphite, with no barrier, in a third such run, and in no other. In those three its own O, and its N except on a nitride, are crowded as its other fragments are. No other solid has a surface of its own, so the model can miss the growth of an oxide that ends a real window. The cycles ended sooner only where they repeated exactly, or were very slow to integrate. Any others are marked as still changing if their deposit varied by over 5% plus 0.005 atoms a nm² in the last 30, unless they swing. A swing's mean can depend on the time steps. Bare foreign adatoms that are under 1e-20 a site name no solid, unless the face also holds islands of them, or bare carbon chains.", "crowding": "A fragment's binding weakens as in DFT's layers of it, or of one with the same two or more atoms other than H, and steeply beyond the densest, which a small cell can make too sharp for a large ligand. Any other, and NH3, is raised by the layer's spreading pressure times its van der Waals footprint, and if it's volatile by at most its binding. Any attraction in DFT's layers is left out, unless single atoms gather into islands. A gas with a calculated vapour pressure counts as volatile above 1e-4 Pa, a sharp switch that can itself start or stop the growth. Only this cycle's own layers lend their curves, so another cycle on this face may crowd the same fragment differently. A molecule that may lie on top of the layer takes almost no room, so one that evaporates slowly can pile up past a layer. A metal complex's saddle is raised as its reactants are, and any other by the mean of its two sides. There are no hydrogen bonds between unlike species, so NH3 and H2O are hindered too much. In 5678 of our rev-vdW-DF2 calculations of a fragment or a saddle in a layer of another, made after this rule was chosen, the mean rise was 0.52 eV, and 0.80 eV by this rule, whose mean error was 0.50 eV (77% of the rises' mean size). 40% of those layers were of O, CO, Cl or F, and 75% on pure metals. A full layer can jam, since a step's products need their whole size in it, which can give a false lack of growth. Growth can be very sensitive to those sizes: making one residue 7% smaller cut one cycle's a hundredfold, and giving fragments that differ only in H their own sizes, in place of one, moved some onsets by over 200 K, in several functionals alike. The model also assumes that H crowds only H, that bare metal atoms crowd only each other, that a co-reactant's own O, N, halogen, Si, B, Al or Zn species crowd only each other (but for O beside a halide or oxide precursor), and that all the rest crowd each other. In DFT's layers those groups do crowd each other. The assumption stands in for a real layer's defects and for reactions on top of it, so the groups' amounts can add up to more than a real face holds. One further run has a single group. Where a layer was calculated in two cells, and its lone fragment binds more strongly in the wider one than in the narrower, that gain is left out, as is any smaller repulsion. Once off its Al, the alane's amine is crowded with the precursor's residues, on its own layer's curve, but is raised by at most its binding."}, "checks_against_measurements": ["This model missed our pass mark against published processes (70% of each outcome right, and temperatures within 50 K, better than guessing their median and 75% in order). So did an earlier version, whose cases guided its changes. It ran at its own doses, on flat faces, and is fitted to no case, but wasn't built blind to any. Growth counted, self-limited or not, at any temperature that the paper tried, unless one foreign solid stayed favoured. The figures are rev-vdW-DF2's. Its new cases are too few for a pass. Of 6 processes that grew the metal, it grew it in 3, but all of those are just old cases with one more dose. In 6 that grew an oxide or a nitride, it grew no metal, but nothing else either. For 7 precursors, its temperatures of decomposition were a mean 219 K from the published ones (42% of the absolute temperature; +162 K with its sign), or 120 K (23%; +40 K) if their carbon can become graphite, against 85 K for guessing their median. Many of the published ones are only upper bounds, and one is disputed. On the old cases, which are no test of the changes, it grew the metal in 19 of the 24 that did (RPBE in 4, and rev-vdW-DF2 in 2 if every adsorbate crowds every other), and wrongly in 3 of the 11 that didn't. It was off by 78 K (16%; +58 K) in 18 lowest reported temperatures of growth, against 47 K for guessing, and by 267 K (50%; +255 K) in 8 of decomposition, or 126 K (24%; +37 K) with graphite, against 86 K. Temperatures outside 50 to 650 °C count as those ends, and without graphite 9 of the 15 precursors didn't decompose below 650 °C. Most of the processes that grew the metal burn the ligands of Ru, Rh or Ir, and none confirms the model's growth from a chloride, or of a silicide or an aluminide.", "Against the tabulated enthalpies of 26 whole reactions of 12 precursors (halides, carbonyls and RuO₄), for each molecule of precursor, the mean absolute error was 1.57 eV (47% of the mean size) in rev-vdW-DF2, 1.59 (47%) in r²SCAN+rVV10, 1.94 (57%) in optB88-vdW and 1.76 (52%) in RPBE. Every one was too far uphill in every method, so the methods' spread doesn't show this error. VASP repeated three of them in all but RPBE, and was a further 0.05 to 0.36 eV uphill (2% to 13% of the error). In rev-vdW-DF2, 93 differences between them of over 0.3 eV (5.1 on average) were 15% off, and 95% had the right sign. So rev-vdW-DF2 missed our pass mark (0.5 eV and 15%). For 3 that burn two precursors' ligands, the mean absolute error was 5.53 eV (8.9% of the mean size) in rev-vdW-DF2, 4.46 (7.1%) in r²SCAN+rVV10, 5.67 (9.1%) in optB88-vdW and 4.88 (7.8%) in RPBE. So rev-vdW-DF2 missed our pass mark (the same).", "Against 15 barriers of small molecules on Ru, Rh, Ir and NiAl, derived from measurements (three are those of functionals that match molecular beams, one of them RPBE), the mean absolute error was 0.41 eV (46% of the mean size) in rev-vdW-DF2, 0.50 (55%) in r²SCAN+rVV10, 0.35 (39%) in optB88-vdW and 0.16 (18%) in RPBE. On average rev-vdW-DF2 put the 7 from the gas 0.56 eV (77%) too low, the 5 splittings on the surface 0.29 eV (31%) too low and the 3 recombinations 0.28 eV (22%) too high. In rev-vdW-DF2, 29 differences between them of over 0.2 eV (0.87 on average) were 58% off, and 86% had the right sign. So rev-vdW-DF2 missed our pass mark (0.2 eV and 25%, with differences under 50% off and 85% right in sign). RPBE met it. Trends between faces are barely tested. No measured case had a halogen, a precursor or a large ligand, or was on Mo or a silicide.", "Against 9 binding energies of H, O and small molecules on Ru, Rh and Ir, derived from measurements, the mean absolute error was 0.33 eV (29% of the mean size) in rev-vdW-DF2, 0.49 (43%) in r²SCAN+rVV10, 0.33 (29%) in optB88-vdW and 0.29 (25%) in RPBE. In rev-vdW-DF2, all of them were too strong. RPBE's error is mostly that of NH₃ and two alkanes, which it binds too weakly or not at all. In rev-vdW-DF2, 7 differences between them of over 0.2 eV (0.61 on average) were 25% off, and 100% had the right sign. So rev-vdW-DF2 missed our pass mark (0.2 eV and 25%, with differences under 50% off and 85% right in sign). Trends between faces are barely tested. No measured case had a halogen, a precursor or a large ligand, or was on Mo or a compound."], "this_network": {"fragments": 101, "steps": {"with a saddle": 151, "with no saddle on their lowest proposed path": 3, "with an estimated top": 1}, "layers": 19}, "how_steps_are_given": "Each functional's list is the reaction energy and the barrier (electronic, in eV), and log10 of the rate constant per second at 200, 300 and 400 °C. All are for the bare face, and count from reactants that lie apart, so crowding changes them. A rate is the constant times each reactant's coverage, and a landing's is for one site at its dose's pressure. The bonds and the prefactor are rev-vdW-DF2's, and the prefactor goes with the electronic barrier at 300 °C. The lists of fastest steps rank only scissions, chosen transfers and desorption, and not additions or most other reverse steps, which may be faster.", "cycle": {"simulation": "rev-vdW-DF2's at 400 °C", "outcome": "the cycles deposit an excess of the co-reactant's metal, with solid Ru2Al3 favoured; the co-reactant by itself, from the clean face, goes on depositing its own metal", "route": "A closed route for one unit of film, which doesn't run at any useful rate. It's pieced together from the commonest steps in any of that simulation's cycles, with a preference for taking up a co-reactant and for ordinary by-products. It builds more of a large ligand than it takes up, by running that ligand's breakdown backwards. That is unlikely to be real, as the listed steps can make few other large molecules.", "net": {"reaction": "Ru(acac)2(CO)2(g) + 3 AlH3(N(CH3)3)(g) → Ru(s) + 3 AlH2(acac)(g) + 3/2 N(CH3)3(g) + 3/2 HCN(g) + 4 H2(g)", "electronic energy, and free energy at 200, 300 and 400 °C with each gas at 1 bar, in eV": {"rev-vdW-DF2": [-0.77, -5.57, -6.39, -7.23], "r²SCAN+rVV10": [-0.39, -5.19, -6.02, -6.86], "optB88-vdW": [-0.71, -5.5, -6.33, -7.17], "RPBE": [-1.48, -6.28, -7.1, -7.94]}, "agreement": "The functionals agree on the sign at 300 °C, where they differ by up to 1.08 eV, or 17% of its mean size.", "by_other_methods": {"about": "Enthalpy at 298 K, partly from measurement. The gases and the solid's free atoms are in each method, in Gaussians, with rev-vdW-DF2's vibrations. The atoms condense by their elements' measured enthalpies of sublimation (CRC Handbook, 2000), and a compound forms from its elements in rev-vdW-DF2. It has no spin–orbit coupling, whose lowering of a heavy atom would put deposition further downhill. No rate or simulation uses it. Against the tabulated enthalpies of 12 reductions of gaseous halides and oxides by H₂, the mean absolute error was 0.46 eV (20% of the mean size) in ωB97M-V, 0.55 (23%) in ωB97M(2) and 0.35 (15%) in CCSD(T). So ωB97M-V missed our pass mark (0.5 eV and 15%). On the 26 reactions by which the slabs' methods were checked, the mean absolute error was 0.72 eV (21% of the mean size) in ωB97M-V, 0.85 (25%) in ωB97M(2) and 0.32 (9.4%) in CCSD(T). On the 3 that burn ligands, the mean absolute error was 1.68 eV (2.7% of the mean size) in ωB97M-V, 1.68 (2.7%) in ωB97M(2) and 0.32 (2.1%) in CCSD(T) (on the 1 that gave a value). No scored case had Rh or Ir.", "enthalpy_at_25_°C_eV": {"CCSD(T)": -1.51, "ωB97M-V": -1.92, "ωB97M(2)": -1.09}}}, "doses": [{"dose": "Ru(acac)2(CO)2", "sum": "Ru(acac)2(CO)2(g) + 11/2 AlH* + 3/2 CHC* → Ru(s) + 3 Al(acac)* + 5/2 Al*", "steps": [{"step": "Ru(acac)2(CO)2(g) → Ru(acac)2(CO)2*", "rev-vdW-DF2": [-2.88, 0.0, 3.6, 3.6, 3.6], "r²SCAN+rVV10": [-3.7, 0.0, 3.6, 3.6, 3.6], "optB88-vdW": [-2.76, 0.0, 3.6, 3.6, 3.6], "RPBE": [0.52, 0.52, -9.6, -8.7, -8.1]}, {"step": "Ru(acac)2(CO)2* → Ru(acac)2(CO)* + CO*", "rev-vdW-DF2": [-1.41, 0.1, 11.3, 11.6, 11.8], "r²SCAN+rVV10": [-1.51, 0.24, 9.8, 10.4, 10.8], "optB88-vdW": [-1.33, 0.02, 12.2, 12.3, 12.4], "RPBE": [-0.73, 0.04, 12.0, 12.2, 12.3], "bonds_at_the_saddle": "Ru–C 2.38 Å", "log10_prefactor": 12.5}, {"step": "Ru(acac)2(CO)* → Ru(acac)(CO)* + acac*", "rev-vdW-DF2": [-0.18, 0.48, 7.8, 8.7, 9.3], "r²SCAN+rVV10": [0.02, 0.55, 7.0, 8.0, 8.8], "optB88-vdW": [-0.23, 0.45, 8.1, 9.0, 9.5], "RPBE": [-1.04, 0.22, 10.6, 11.0, 11.3], "bonds_at_the_saddle": "Ru–O 2.95 Å", "log10_prefactor": 12.9}, {"step": "Ru(acac)(CO)* → Ru(acac)* + CO*", "rev-vdW-DF2": [0.16, 0.18, 10.5, 10.7, 10.9], "r²SCAN+rVV10": [0.18, 0.18, 11.6, 11.6, 11.6], "optB88-vdW": [0.14, 0.27, 9.5, 9.9, 10.2], "RPBE": [0.0, 0.83, 3.6, 5.0, 6.0], "bonds_at_the_saddle": "Ru–C 2.34 Å", "log10_prefactor": 12.3}, {"step": "Ru(acac)* → Ru* + acac*", "rev-vdW-DF2": [-0.22, 0.58, 6.5, 7.4, 8.1], "r²SCAN+rVV10": [-0.29, 0.49, 7.5, 8.2, 8.8], "optB88-vdW": [-0.07, 0.67, 5.5, 6.6, 7.4], "RPBE": [0.7, 1.43, -2.6, -0.1, 1.7], "bonds_at_the_saddle": "Ru–O 2.18 Å", "log10_prefactor": 12.5}, {"step": "CHC* → CH* + C*", "times": "3/2", "rev-vdW-DF2": [-0.3, 1.04, 2.1, 3.9, 5.3], "r²SCAN+rVV10": [-0.41, 1.07, 1.8, 3.7, 5.1], "optB88-vdW": [-0.32, 1.03, 2.2, 4.0, 5.4], "RPBE": [-0.26, 1.05, 2.0, 3.9, 5.2], "bonds_at_the_saddle": "C–C 2.12 Å", "log10_prefactor": 13.1}, {"step": "AlH* → Al* + H*", "times": "5/2", "rev-vdW-DF2": [-0.2, 0.03, 13.0, 13.1, 13.1], "r²SCAN+rVV10": [-0.2, 0.04, 13.0, 13.1, 13.1], "optB88-vdW": [-0.18, 0.04, 13.0, 13.1, 13.1], "RPBE": [-0.17, 0.04, 13.0, 13.1, 13.1], "bonds_at_the_saddle": "Al–H 2.38 Å", "log10_prefactor": 13.4}, {"step": "CH* → C* + H*", "times": "1/2", "rev-vdW-DF2": [0.05, 0.84, 5.2, 6.6, 7.6], "r²SCAN+rVV10": [-0.04, 0.82, 5.4, 6.8, 7.8], "optB88-vdW": [0.11, 0.9, 4.6, 6.1, 7.2], "RPBE": [0.12, 0.9, 4.7, 6.2, 7.2], "bonds_at_the_saddle": "C–H 1.62 Å", "log10_prefactor": 14.1}, {"step": "CO* + C* → CCO*", "times": "2", "rev-vdW-DF2": [0.63, 1.01, 1.9, 3.7, 5.0], "r²SCAN+rVV10": [0.81, 1.11, 0.8, 2.9, 4.3], "optB88-vdW": [0.62, 1.05, 1.4, 3.4, 4.7], "RPBE": [0.59, 1.03, 1.7, 3.6, 4.9], "bonds_at_the_saddle": "C–C 1.76 Å", "log10_prefactor": 12.6}, {"step": "Ru* → Ru(s)", "reaction_energy_eV": {"rev-vdW-DF2": -1.34, "r²SCAN+rVV10": -1.37, "optB88-vdW": -1.26, "RPBE": -1.24}}, {"step": "AlH* + acac* → AlH(acac)*", "times": "3", "rev-vdW-DF2": [-0.92, 0.38, 9.8, 10.4, 10.9], "r²SCAN+rVV10": [-0.94, 0.32, 10.4, 10.9, 11.3], "optB88-vdW": [-1.11, 0.35, 10.1, 10.7, 11.1], "RPBE": [-1.98, 0.33, 10.3, 10.9, 11.2], "bonds_at_the_saddle": "Al–O 2.82 Å", "log10_prefactor": 13.8}, {"step": "AlH(acac)* → Al(acac)* + H*", "times": "3", "rev-vdW-DF2": [-0.18, 0.08, 13.0, 13.1, 12.9], "r²SCAN+rVV10": [-0.22, 0.1, 12.9, 13.0, 13.1], "optB88-vdW": [-0.03, 0.1, 12.0, 11.8, 11.7], "RPBE": [0.92, 0.92, 1.9, 3.5, 4.7], "bonds_at_the_saddle": "Al–H 2.47 Å", "log10_prefactor": 13.8}, {"step": "CH* + H* → CH2*", "rev-vdW-DF2": [0.59, 0.66, 6.1, 7.4, 8.2], "r²SCAN+rVV10": [0.65, 0.71, 5.5, 6.9, 7.8], "optB88-vdW": [0.57, 0.66, 6.1, 7.4, 8.2], "RPBE": [0.55, 0.62, 6.5, 7.7, 8.5], "bonds_at_the_saddle": "C–H 1.50 Å", "log10_prefactor": 13.1}, {"step": "CCO* + CH2* → CH2C(C)O*", "rev-vdW-DF2": [0.27, 0.81, 3.5, 5.0, 6.1], "r²SCAN+rVV10": [0.24, 0.86, 3.0, 4.6, 5.7], "optB88-vdW": [0.24, 0.86, 3.0, 4.6, 5.8], "RPBE": [0.49, 0.9, 2.6, 4.3, 5.4], "bonds_at_the_saddle": "C–C 1.91 Å", "log10_prefactor": 12.2}, {"step": "CH2C(C)O* + H* → CH2C(CH)O*", "rev-vdW-DF2": [0.27, 0.64, 6.4, 7.6, 8.5], "r²SCAN+rVV10": [0.33, 0.69, 5.9, 7.2, 8.1], "optB88-vdW": [0.23, 0.64, 6.4, 7.6, 8.5], "RPBE": [0.22, 0.63, 6.5, 7.7, 8.5], "bonds_at_the_saddle": "C–H 1.61 Å", "log10_prefactor": 13.2}, {"step": "CH2C(CH)O* + CCO* → CH2C(O)CHC(C)O*", "rev-vdW-DF2": [-0.13, 0.79, 3.9, 5.4, 6.4], "r²SCAN+rVV10": [-0.21, 0.86, 3.2, 4.8, 5.9], "optB88-vdW": [-0.12, 0.79, 3.9, 5.4, 6.4], "RPBE": [0.25, 0.9, 2.7, 4.4, 5.6], "bonds_at_the_saddle": "C–C 1.93 Å", "log10_prefactor": 12.3}, {"step": "CH2C(O)CHC(C)O* + H* → CH2C(O)CHC(CH)O*", "rev-vdW-DF2": [0.2, 0.66, 6.3, 7.5, 8.4], "r²SCAN+rVV10": [0.29, 0.7, 5.8, 7.2, 8.1], "optB88-vdW": [0.16, 0.65, 6.3, 7.6, 8.4], "RPBE": [0.2, 0.65, 6.3, 7.6, 8.4], "bonds_at_the_saddle": "C–H 1.62 Å", "log10_prefactor": 13.3}, {"step": "CH2C(O)CHC(CH)O* + H* → CH2C(O)CHC(CH2)O*", "rev-vdW-DF2": [-0.43, 0.54, 7.3, 8.4, 9.1], "r²SCAN+rVV10": [-0.42, 0.56, 7.0, 8.1, 8.9], "optB88-vdW": [-0.56, 0.53, 7.4, 8.4, 9.2], "RPBE": [-0.59, 0.53, 7.4, 8.4, 9.1], "bonds_at_the_saddle": "C–H 1.65 Å", "log10_prefactor": 13.1}, {"step": "CH2C(O)CHC(CH2)O* + H* → CH3C(O)CHC(CH2)O*", "rev-vdW-DF2": [0.6, 0.77, 5.1, 6.6, 7.6], "r²SCAN+rVV10": [0.65, 0.83, 4.5, 6.1, 7.2], "optB88-vdW": [0.53, 0.78, 5.0, 6.5, 7.5], "RPBE": [0.47, 0.74, 5.4, 6.8, 7.8], "bonds_at_the_saddle": "C–H 1.44 Å", "log10_prefactor": 13.3}, {"step": "CH3C(O)CHC(CH2)O* + H* → acac*", "rev-vdW-DF2": [0.54, 0.78, 5.0, 6.5, 7.5], "r²SCAN+rVV10": [0.72, 0.84, 4.0, 5.7, 6.9], "optB88-vdW": [0.45, 0.79, 4.8, 6.3, 7.4], "RPBE": [0.41, 0.75, 5.3, 6.7, 7.7], "bonds_at_the_saddle": "C–H 1.43 Å", "log10_prefactor": 13.3}]}, {"dose": "AlH3(N(CH3)3)", "sum": "3 AlH3(N(CH3)3)(g) + 3 Al(acac)* + 5/2 Al* → 3 AlH2(acac)(g) + 11/2 AlH* + 3/2 N(CH3)3(g) + 3/2 HCN(g) + 4 H2(g) + 3/2 CHC*", "steps": [{"step": "AlH3(N(CH3)3)(g) → AlH3(N(CH3)3)*", "times": "3", "rev-vdW-DF2": [-4.16, 0.0, 4.9, 4.9, 4.9], "r²SCAN+rVV10": [-4.76, 0.0, 4.9, 4.9, 4.9], "optB88-vdW": [-3.97, 0.0, 4.9, 4.9, 4.9], "RPBE": [-3.03, 0.0, 4.9, 4.9, 4.9]}, {"step": "AlH3(N(CH3)3)* → AlH2(N(CH3)3)* + H*", "times": "3", "rev-vdW-DF2": [-0.02, 0.1, 13.0, 13.1, 13.1], "r²SCAN+rVV10": [0.0, 0.11, 12.9, 13.0, 13.1], "optB88-vdW": [0.01, 0.12, 12.8, 12.9, 13.1], "RPBE": [-0.02, 0.12, 12.8, 13.0, 13.1], "bonds_at_the_saddle": "Al–H 2.52 Å", "log10_prefactor": 14.0}, {"step": "AlH2(N(CH3)3)* → AlH(N(CH3)3)* + H*", "times": "3", "rev-vdW-DF2": [-0.03, 0.1, 12.8, 13.0, 13.1], "r²SCAN+rVV10": [-0.01, 0.12, 12.7, 12.8, 13.0], "optB88-vdW": [0.01, 0.13, 12.6, 12.8, 12.9], "RPBE": [-0.03, 0.11, 12.7, 12.9, 13.0], "bonds_at_the_saddle": "Al–H 2.55 Å", "log10_prefactor": 13.9}, {"step": "AlH(N(CH3)3)* → AlH* + N(CH3)3*", "times": "3", "rev-vdW-DF2": [0.45, 1.26, 0.8, 3.0, 4.6], "r²SCAN+rVV10": [0.47, 1.41, -0.8, 1.7, 3.4], "optB88-vdW": [0.45, 1.22, 1.1, 3.3, 4.8], "RPBE": [1.04, 1.3, 0.3, 2.6, 4.2], "bonds_at_the_saddle": "Al–N 3.30 Å", "log10_prefactor": 14.0}, {"step": "N(CH3)3* → CH3N(CH2)CH3* + H*", "times": "3/2", "rev-vdW-DF2": [-0.4, 0.64, 7.4, 8.4, 9.0], "r²SCAN+rVV10": [-0.47, 0.66, 7.2, 8.2, 8.9], "optB88-vdW": [-0.24, 0.75, 6.2, 7.4, 8.2], "RPBE": [-0.15, 0.77, 6.0, 7.2, 8.1], "bonds_at_the_saddle": "C–H 1.51 Å", "log10_prefactor": 14.0}, {"step": "CH3N(CH2)CH3* → CH3N(CH)CH3* + H*", "times": "3/2", "rev-vdW-DF2": [-0.25, 0.34, 10.4, 10.9, 11.3], "r²SCAN+rVV10": [-0.26, 0.36, 10.2, 10.8, 11.1], "optB88-vdW": [-0.21, 0.38, 10.0, 10.6, 11.0], "RPBE": [-0.22, 0.36, 10.3, 10.8, 11.1], "bonds_at_the_saddle": "C–H 1.61 Å", "log10_prefactor": 13.9}, {"step": "N(CH3)3* → N(CH3)3(g)", "times": "3/2", "rev-vdW-DF2": [1.3, 1.3, 3.8, 6.1, 7.6], "r²SCAN+rVV10": [1.56, 1.56, 1.1, 3.9, 5.7], "optB88-vdW": [1.35, 1.35, 3.3, 5.7, 7.3], "RPBE": [0.08, 0.08, 13.0, 13.1, 13.1], "log10_prefactor": 17.5}, {"step": "CH3N(CH)CH3* → CH3N(C)CH3* + H*", "times": "3/2", "rev-vdW-DF2": [-0.66, 0.06, 13.0, 13.1, 13.1], "r²SCAN+rVV10": [-0.77, 0.0, 13.0, 13.1, 13.1], "optB88-vdW": [-0.58, 0.15, 12.8, 12.9, 13.0], "RPBE": [-0.7, 0.05, 13.0, 13.1, 13.1], "bonds_at_the_saddle": "C–H 1.45 Å", "log10_prefactor": 13.6}, {"step": "CH3N(C)CH3* → CH3N(C)CH2* + H*", "times": "3/2", "rev-vdW-DF2": [-0.02, 0.83, 5.2, 6.5, 7.4], "r²SCAN+rVV10": [-0.05, 0.83, 5.1, 6.4, 7.3], "optB88-vdW": [0.07, 0.95, 3.9, 5.4, 6.4], "RPBE": [0.17, 1.02, 3.2, 4.8, 5.9], "bonds_at_the_saddle": "C–H 1.50 Å", "log10_prefactor": 13.7}, {"step": "CH3N(C)CH2* → CH3N(C)CH* + H*", "times": "3/2", "rev-vdW-DF2": [-0.03, 0.63, 8.1, 9.1, 9.8], "r²SCAN+rVV10": [-0.11, 0.59, 8.6, 9.5, 10.1], "optB88-vdW": [0.08, 0.74, 7.0, 8.1, 8.9], "RPBE": [0.07, 0.71, 7.3, 8.4, 9.2], "bonds_at_the_saddle": "C–H 1.55 Å", "log10_prefactor": 14.7}, {"step": "CH3N(C)CH* → CH3NC* + CH*", "times": "3/2", "rev-vdW-DF2": [-0.71, 0.43, 9.2, 9.9, 10.5], "r²SCAN+rVV10": [-0.79, 0.46, 8.9, 9.7, 10.2], "optB88-vdW": [-0.76, 0.43, 9.2, 9.9, 10.4], "RPBE": [-0.81, 0.44, 9.2, 9.9, 10.4], "bonds_at_the_saddle": "N–C 1.83 Å", "log10_prefactor": 13.8}, {"step": "CH3NC* → CH2NC* + H*", "times": "3/2", "rev-vdW-DF2": [-0.01, 0.73, 6.1, 7.2, 8.0], "r²SCAN+rVV10": [-0.03, 0.73, 6.1, 7.2, 8.0], "optB88-vdW": [0.06, 0.83, 5.1, 6.4, 7.3], "RPBE": [0.08, 0.96, 3.7, 5.2, 6.3], "bonds_at_the_saddle": "C–H 1.62 Å", "log10_prefactor": 13.7}, {"step": "CH2NC* → CHNC* + H*", "times": "3/2", "rev-vdW-DF2": [-0.12, 0.43, 9.6, 10.1, 10.5], "r²SCAN+rVV10": [-0.27, 0.31, 10.8, 11.1, 11.3], "optB88-vdW": [0.0, 0.55, 8.3, 9.0, 9.6], "RPBE": [0.12, 0.65, 7.2, 8.1, 8.8], "bonds_at_the_saddle": "C–H 1.57 Å", "log10_prefactor": 13.8}, {"step": "CHNC* → CN* + CH*", "times": "3/2", "rev-vdW-DF2": [-0.89, 0.49, 8.6, 9.5, 10.1], "r²SCAN+rVV10": [-1.05, 0.51, 8.4, 9.3, 9.9], "optB88-vdW": [-0.93, 0.5, 8.5, 9.4, 10.0], "RPBE": [-0.91, 0.51, 8.4, 9.3, 9.9], "bonds_at_the_saddle": "N–C 1.80 Å", "log10_prefactor": 13.8}, {"step": "2 CH* → C2H2*", "times": "3/2", "rev-vdW-DF2": [0.42, 1.22, -0.2, 2.1, 3.7], "r²SCAN+rVV10": [0.53, 1.34, -1.6, 1.0, 2.7], "optB88-vdW": [0.45, 1.23, -0.4, 2.0, 3.6], "RPBE": [0.38, 1.17, 0.3, 2.5, 4.1], "bonds_at_the_saddle": "C–C 2.09 Å", "log10_prefactor": 12.8}, {"step": "C2H2* → CHC* + H*", "times": "3/2", "rev-vdW-DF2": [-0.07, 0.68, 7.3, 8.3, 9.1], "r²SCAN+rVV10": [-0.15, 0.65, 7.6, 8.6, 9.4], "optB88-vdW": [-0.02, 0.73, 6.7, 7.9, 8.8], "RPBE": [-0.01, 0.74, 6.6, 7.8, 8.7], "bonds_at_the_saddle": "C–H 1.59 Å", "log10_prefactor": 14.3}, {"step": "Al(acac)* + H* → AlH(acac)*", "times": "3", "rev-vdW-DF2": [0.18, 0.26, 12.4, 13.0, 13.1], "r²SCAN+rVV10": [0.22, 0.32, 11.8, 12.6, 13.1], "optB88-vdW": [0.03, 0.13, 13.0, 13.1, 13.1], "RPBE": [-0.92, 0.0, 13.0, 13.1, 13.1], "bonds_at_the_saddle": "Al–H 2.47 Å", "log10_prefactor": 15.3}, {"step": "AlH(acac)* + H* → AlH2(acac)*", "times": "3", "rev-vdW-DF2": [0.02, 0.07, 12.7, 12.9, 13.0], "r²SCAN+rVV10": [-0.02, 0.05, 13.0, 13.1, 13.1], "optB88-vdW": [-0.01, 0.06, 12.9, 13.0, 13.1], "RPBE": [0.01, 0.09, 12.6, 12.8, 12.9], "bonds_at_the_saddle": "Al–H 2.29 Å", "log10_prefactor": 13.5}, {"step": "AlH2(acac)* → AlH2(acac)(g)", "times": "3", "rev-vdW-DF2": [3.45, 3.45, -18.0, -11.7, -7.3], "r²SCAN+rVV10": [4.03, 4.03, -24.1, -16.8, -11.6], "optB88-vdW": [3.33, 3.33, -16.7, -10.7, -6.4], "RPBE": [2.16, 2.16, -4.2, -0.4, 2.3], "log10_prefactor": 18.6}, {"step": "CN* + H* → HCN*", "times": "3/2", "rev-vdW-DF2": [0.1, 0.85, 4.3, 5.9, 7.0], "r²SCAN+rVV10": [0.2, 0.9, 3.7, 5.4, 6.6], "optB88-vdW": [0.11, 0.86, 4.2, 5.8, 6.9], "RPBE": [0.16, 0.84, 4.4, 6.0, 7.1], "bonds_at_the_saddle": "C–H 1.47 Å", "log10_prefactor": 13.4}, {"step": "HCN* → HCN(g)", "times": "3/2", "rev-vdW-DF2": [2.05, 2.05, -4.6, -0.9, 1.7], "r²SCAN+rVV10": [2.3, 2.3, -7.3, -3.1, -0.2], "optB88-vdW": [1.86, 1.86, -2.7, 0.7, 3.1], "RPBE": [1.21, 1.21, 4.3, 6.4, 8.0], "log10_prefactor": 17.1}, {"step": "Al* + H* → AlH*", "times": "5/2", "rev-vdW-DF2": [0.2, 0.23, 10.9, 11.4, 11.7], "r²SCAN+rVV10": [0.2, 0.24, 11.0, 11.4, 11.8], "optB88-vdW": [0.18, 0.22, 11.2, 11.6, 11.9], "RPBE": [0.17, 0.21, 11.2, 11.7, 11.9], "bonds_at_the_saddle": "Al–H 2.38 Å", "log10_prefactor": 13.4}, {"step": "2 H* → H2*", "times": "4", "rev-vdW-DF2": [0.71, 0.75, 5.9, 7.5, 8.5], "r²SCAN+rVV10": [0.77, 0.79, 5.4, 7.0, 8.2], "optB88-vdW": [0.67, 0.72, 6.4, 7.9, 8.9], "RPBE": [0.66, 0.7, 6.5, 7.9, 9.0], "bonds_at_the_saddle": "H–H 1.18 Å", "log10_prefactor": 14.1}, {"step": "H2* → H2(g)", "times": "4", "rev-vdW-DF2": [0.52, 0.52, 9.1, 9.9, 10.5], "r²SCAN+rVV10": [0.69, 0.69, 7.3, 8.5, 9.3], "optB88-vdW": [0.44, 0.44, 9.9, 10.6, 11.1], "RPBE": [0.28, 0.28, 11.6, 12.0, 12.3], "log10_prefactor": 14.5}]}]}, "competing_reactions": {"fastest_steps_of_each_reactant_and_ligand": {"Ru(acac)2(CO)2*": [{"step": "Ru(acac)2(CO)2* → Ru(CH3C(O)CHC(CH2)O)(acac)(CO)2* + H*", "rev-vdW-DF2": [-1.63, 0.04, 13.0, 13.1, 13.1], "r²SCAN+rVV10": [-1.8, 0.05, 13.0, 13.1, 13.1], "optB88-vdW": [-1.52, 0.07, 13.0, 13.0, 13.0], "RPBE": [-0.78, 0.06, 13.0, 13.0, 13.1], "bonds_at_the_saddle": "C–H 1.41 Å", "log10_prefactor": 13.4}, {"step": "Ru(acac)2(CO)2* → Ru(acac)2(CO)* + CO*", "values": "as above"}, {"step": "Ru(acac)2(CO)2* → Ru(acac)(CO)2* + acac*", "note": "Its top is the highest of several saddles.", "rev-vdW-DF2": [-1.73, 0.7, 5.7, 7.0, 8.0], "r²SCAN+rVV10": [-1.67, 0.76, 5.0, 6.5, 7.6], "optB88-vdW": [-1.52, 0.62, 6.5, 7.7, 8.6], "RPBE": [-0.88, 0.78, 4.8, 6.3, 7.4], "bonds_at_the_saddle": "Ru–O 2.09 Å", "log10_prefactor": 13.2}, {"step": "Ru(acac)2(CO)2* → Ru(acac)2(CO)2(g)", "rev-vdW-DF2": [2.88, 2.88, -10.0, -4.5, -0.7], "r²SCAN+rVV10": [3.7, 3.7, -18.8, -11.7, -6.8], "optB88-vdW": [2.76, 2.76, -8.8, -3.5, 0.2], "RPBE": [-0.52, 0.0, 13.0, 13.1, 13.1], "log10_prefactor": 20.8}], "AlH3(N(CH3)3)*": [{"step": "AlH3(N(CH3)3)* → AlH2(N(CH3)3)* + H*", "values": "as above"}, {"step": "AlH3(N(CH3)3)* → AlH2(N(CH3)3)* + H*, with no saddle by assumption", "note": "Many starts of AlH3(N(CH3)3)* fell apart as they relaxed on the learned potential PET-MAD, so the simulation lets it split and rejoin with no saddle, beside any path that has one. DFT didn't test that.", "reaction_energy_eV": {"rev-vdW-DF2": -0.02, "r²SCAN+rVV10": 0.0, "optB88-vdW": 0.01, "RPBE": -0.02}}, {"step": "AlH3(N(CH3)3)* → AlH3* + N(CH3)3*", "rev-vdW-DF2": [0.56, 1.38, 0.0, 2.5, 4.2], "r²SCAN+rVV10": [0.62, 1.58, -2.2, 0.7, 2.7], "optB88-vdW": [0.52, 1.28, 1.1, 3.3, 4.9], "RPBE": [0.96, 1.2, 1.9, 4.0, 5.5], "bonds_at_the_saddle": "Al–N 3.50 Å", "log10_prefactor": 14.6}, {"step": "AlH3(N(CH3)3)* → AlH3(N(CH3)3)(g)", "rev-vdW-DF2": [4.16, 4.16, -26.1, -18.5, -13.2], "r²SCAN+rVV10": [4.76, 4.76, -32.4, -23.8, -17.7], "optB88-vdW": [3.97, 3.97, -24.0, -16.8, -11.7], "RPBE": [3.03, 3.03, -14.0, -8.5, -4.7], "log10_prefactor": 18.1}], "acac*": [{"step": "acac* → CH3C(O)CHC(CH2)O* + H*", "rev-vdW-DF2": [-0.54, 0.24, 12.0, 12.2, 12.4], "r²SCAN+rVV10": [-0.72, 0.12, 13.0, 13.1, 13.1], "optB88-vdW": [-0.45, 0.34, 11.0, 11.4, 11.7], "RPBE": [-0.41, 0.34, 11.0, 11.4, 11.7], "bonds_at_the_saddle": "C–H 1.43 Å", "log10_prefactor": 14.4}], "CO*": [{"step": "CO* → CO(g)", "rev-vdW-DF2": [2.03, 2.03, -5.3, -1.7, 0.8], "r²SCAN+rVV10": [2.22, 2.22, -7.3, -3.4, -0.6], "optB88-vdW": [1.99, 1.99, -4.8, -1.3, 1.1], "RPBE": [1.65, 1.65, -1.2, 1.7, 3.7], "log10_prefactor": 16.2}, {"step": "CO* → C* + O*", "rev-vdW-DF2": [-0.25, 2.03, -8.7, -5.1, -2.5], "r²SCAN+rVV10": [-0.44, 2.07, -9.1, -5.4, -2.8], "optB88-vdW": [-0.18, 2.13, -9.8, -5.9, -3.2], "RPBE": [0.21, 2.42, -12.9, -8.5, -5.4], "bonds_at_the_saddle": "C–O 1.77 Å", "log10_prefactor": 12.8}], "N(CH3)3*": [{"step": "N(CH3)3* → CH3N(CH2)CH3* + H*", "values": "as above"}, {"step": "N(CH3)3* → N(CH3)3(g)", "values": "as above"}]}, "the_precursor_alone": {"about": "One dose and purge of the precursor on the clean face at 400 °C, in rev-vdW-DF2's simulation.", "gases_given_off_less_taken_up_per_nm2": {"H2(g)": 13, "CO(g)": 11, "Ru(acac)2(CO)2(g)": -1.9}, "left_on_each_nm2": {"C2*": 5.2, "C*": 0.55, "CHC*": 0.12, "CH*": 0.067}, "one_of_its_routes": "Ru(acac)2(CO)2(g) → Ru(s) + 6 CO(g) + 7 H2(g) + 3 C2*", "steps": [{"step": "Ru(acac)2(CO)2(g) → Ru(acac)2(CO)2*", "values": "as above"}, {"step": "Ru(acac)2(CO)2* → Ru(CH3C(O)CHC(CH2)O)(acac)(CO)2* + H*", "values": "as above"}, {"step": "Ru(CH3C(O)CHC(CH2)O)(acac)(CO)2* → Ru(acac)(CO)2* + CH3C(O)CHC(CH2)O*", "note": "Its lowest proposed path had no saddle. Any further barrier is the height of a pose on that path over the lowest one.", "rev-vdW-DF2": [-0.63, 0.51, 7.4, 8.4, 9.0], "r²SCAN+rVV10": [-0.58, 0.58, 6.7, 7.7, 8.5], "optB88-vdW": [-0.45, 0.52, 7.3, 8.3, 8.9], "RPBE": [-0.52, 0.57, 6.7, 7.8, 8.5], "log10_prefactor": 12.8}, {"step": "Ru(acac)(CO)2* → Ru(acac)(CO)* + CO*", "rev-vdW-DF2": [0.14, 0.37, 10.6, 11.3, 11.9], "r²SCAN+rVV10": [0.18, 0.37, 10.5, 11.3, 11.8], "optB88-vdW": [-0.04, 0.27, 11.5, 12.1, 12.5], "RPBE": [-0.89, 0.07, 13.0, 13.1, 13.1], "bonds_at_the_saddle": "Ru–C 2.89 Å", "log10_prefactor": 14.5}, {"step": "Ru(acac)(CO)* → Ru(acac)* + CO*", "values": "as above"}, {"step": "Ru(acac)* → Ru(CH3C(O)CHC(CH2)O)* + H*", "rev-vdW-DF2": [-0.72, 0.23, 10.7, 10.9, 11.0], "r²SCAN+rVV10": [-0.91, 0.08, 12.4, 12.2, 12.1], "optB88-vdW": [-0.56, 0.43, 8.6, 9.2, 9.5], "RPBE": [0.11, 1.06, 1.9, 3.6, 4.8], "bonds_at_the_saddle": "C–H 1.39 Å", "log10_prefactor": 12.9}, {"step": "Ru(CH3C(O)CHC(CH2)O)* → Ru* + CH3C(O)CHC(CH2)O*", "rev-vdW-DF2": [-0.05, 0.51, 7.1, 8.0, 8.7], "r²SCAN+rVV10": [-0.1, 0.51, 7.1, 8.0, 8.7], "optB88-vdW": [0.04, 0.51, 7.1, 8.0, 8.7], "RPBE": [0.18, 0.55, 6.7, 7.7, 8.4], "bonds_at_the_saddle": "Ru–O 2.33 Å", "log10_prefactor": 12.5}, {"step": "CH3C(O)CHC(CH2)O* → CH2C(O)CHC(CH2)O* + H*", "times": "2", "rev-vdW-DF2": [-0.6, 0.17, 11.9, 12.1, 12.2], "r²SCAN+rVV10": [-0.65, 0.18, 11.8, 12.0, 12.1], "optB88-vdW": [-0.53, 0.25, 11.0, 11.3, 11.5], "RPBE": [-0.47, 0.27, 10.9, 11.2, 11.4], "bonds_at_the_saddle": "C–H 1.44 Å", "log10_prefactor": 13.5}, {"step": "CH2C(O)CHC(CH2)O* → CH2C(O)CHC(CH)O* + H*", "times": "2", "rev-vdW-DF2": [0.43, 0.96, 4.6, 6.2, 7.2], "r²SCAN+rVV10": [0.42, 0.98, 4.4, 6.0, 7.1], "optB88-vdW": [0.56, 1.09, 3.3, 5.0, 6.3], "RPBE": [0.59, 1.13, 2.9, 4.7, 6.0], "bonds_at_the_saddle": "C–H 1.65 Å", "log10_prefactor": 14.6}, {"step": "CH2C(O)CHC(CH)O* → CH2C(O)CHC(C)O* + H*", "times": "2", "rev-vdW-DF2": [-0.2, 0.45, 9.4, 10.1, 10.6], "r²SCAN+rVV10": [-0.29, 0.41, 9.9, 10.5, 10.9], "optB88-vdW": [-0.16, 0.5, 8.9, 9.7, 10.2], "RPBE": [-0.2, 0.45, 9.4, 10.1, 10.5], "bonds_at_the_saddle": "C–H 1.62 Å", "log10_prefactor": 14.0}, {"step": "CH2C(O)CHC(C)O* → CH2C(CH)O* + CCO*", "times": "2", "rev-vdW-DF2": [0.13, 0.92, 5.1, 6.7, 7.9], "r²SCAN+rVV10": [0.21, 1.06, 3.6, 5.5, 6.9], "optB88-vdW": [0.12, 0.91, 5.2, 6.8, 8.0], "RPBE": [-0.25, 0.66, 7.9, 9.1, 9.9], "bonds_at_the_saddle": "C–C 1.93 Å", "log10_prefactor": 14.9}, {"step": "CH2C(CH)O* → CH2C(C)O* + H*", "times": "2", "rev-vdW-DF2": [-0.27, 0.37, 10.2, 10.7, 11.1], "r²SCAN+rVV10": [-0.33, 0.36, 10.3, 10.8, 11.2], "optB88-vdW": [-0.23, 0.41, 9.7, 10.3, 10.8], "RPBE": [-0.22, 0.41, 9.7, 10.3, 10.8], "bonds_at_the_saddle": "C–H 1.61 Å", "log10_prefactor": 14.0}, {"step": "CH2C(C)O* → CCO* + CH2*", "times": "2", "rev-vdW-DF2": [-0.27, 0.54, 8.8, 9.7, 10.3], "r²SCAN+rVV10": [-0.24, 0.63, 7.9, 9.0, 9.7], "optB88-vdW": [-0.24, 0.61, 8.1, 9.1, 9.8], "RPBE": [-0.49, 0.41, 10.3, 10.9, 11.3], "bonds_at_the_saddle": "C–C 1.91 Å", "log10_prefactor": 14.5}, {"step": "CCO* → CO* + C*", "times": "4", "rev-vdW-DF2": [-0.63, 0.38, 9.0, 9.6, 10.0], "r²SCAN+rVV10": [-0.81, 0.31, 9.7, 10.2, 10.6], "optB88-vdW": [-0.62, 0.43, 8.4, 9.2, 9.7], "RPBE": [-0.59, 0.44, 8.4, 9.1, 9.6], "bonds_at_the_saddle": "C–C 1.76 Å", "log10_prefactor": 13.0}, {"step": "CO* → CO(g)", "times": "6", "values": "as above"}, {"step": "CH2* → CH* + H*", "times": "2", "rev-vdW-DF2": [-0.59, 0.07, 12.9, 12.9, 13.0], "r²SCAN+rVV10": [-0.65, 0.06, 13.0, 13.0, 13.0], "optB88-vdW": [-0.57, 0.08, 12.7, 12.8, 12.8], "RPBE": [-0.55, 0.07, 12.8, 12.9, 12.9], "bonds_at_the_saddle": "C–H 1.50 Å", "log10_prefactor": 13.5}, {"step": "Ru* → Ru(s)", "values": "as above"}, {"step": "CH* + C* → CHC*", "times": "3", "rev-vdW-DF2": [0.3, 1.35, -1.4, 1.1, 2.9], "r²SCAN+rVV10": [0.41, 1.48, -2.8, 0.0, 1.9], "optB88-vdW": [0.32, 1.36, -1.5, 1.1, 2.8], "RPBE": [0.26, 1.31, -0.9, 1.5, 3.2], "bonds_at_the_saddle": "C–C 2.12 Å", "log10_prefactor": 13.0}, {"step": "CHC* → C2* + H*", "times": "3", "rev-vdW-DF2": [0.48, 1.31, 0.7, 2.9, 4.5], "r²SCAN+rVV10": [0.42, 1.31, 0.7, 2.9, 4.5], "optB88-vdW": [0.52, 1.35, 0.3, 2.6, 4.2], "RPBE": [0.55, 1.37, 0.0, 2.4, 4.0], "bonds_at_the_saddle": "C–H 1.60 Å", "log10_prefactor": 14.4}, {"step": "C* + H* → CH*", "rev-vdW-DF2": [-0.05, 0.79, 4.9, 6.4, 7.5], "r²SCAN+rVV10": [0.04, 0.86, 4.2, 5.8, 7.0], "optB88-vdW": [-0.11, 0.79, 5.0, 6.4, 7.5], "RPBE": [-0.12, 0.78, 5.1, 6.6, 7.6], "bonds_at_the_saddle": "C–H 1.62 Å", "log10_prefactor": 13.4}, {"step": "2 H* → H2*, with no saddle by assumption", "times": "7", "note": "Many starts of H2* fell apart as they relaxed on the learned potential PET-MAD, so the simulation lets it split and rejoin with no saddle, beside any path that has one. DFT didn't test that.", "reaction_energy_eV": {"rev-vdW-DF2": 0.71, "r²SCAN+rVV10": 0.77, "optB88-vdW": 0.67, "RPBE": 0.66}}, {"step": "H2* → H2(g)", "times": "7", "values": "as above"}]}, "by_thermodynamics": {"about": "Each reactant's most favourable overall reaction by itself or with the film, whatever its rate, among the calculated solids and this network's gases, by rev-vdW-DF2's free energy at 300 °C.", "Ru(acac)2(CO)2": {"reaction": "Ru(acac)2(CO)2(g) → Ru(s) + 11/2 C(s) + 3 CO2(g) + 7/2 CH4(g)", "electronic energy, and free energy at 200, 300 and 400 °C with each gas at 1 bar, in eV": {"rev-vdW-DF2": [-3.04, -6.67, -7.35, -8.02], "r²SCAN+rVV10": [-2.85, -6.47, -7.16, -7.82], "optB88-vdW": [-2.87, -6.49, -7.18, -7.85], "RPBE": [-3.36, -6.99, -7.67, -8.34]}, "agreement": "The functionals agree on the sign at 300 °C, where they differ by up to 0.51 eV, or 7% of its mean size."}, "AlH3(N(CH3)3)": {"reaction": "AlH3(N(CH3)3)(g) → AlN(s) + 3 CH4(g)", "electronic energy, and free energy at 200, 300 and 400 °C with each gas at 1 bar, in eV": {"rev-vdW-DF2": [-4.87, -5.97, -6.21, -6.44], "r²SCAN+rVV10": [-5.29, -6.39, -6.63, -6.86], "optB88-vdW": [-4.94, -6.04, -6.27, -6.5], "RPBE": [-4.98, -6.09, -6.32, -6.55]}, "agreement": "The functionals agree on the sign at 300 °C, where they differ by up to 0.42 eV, or 7% of its mean size."}}, "decomposition_in_the_gas": {"method": "Single points in Gaussian bases in our DFT code, on PBE0-D3(BJ) structures, for the single steps that a search with the learned potential OrbMol-v2 found likeliest. Saddles have transition-state theory's rates, and bonds that break without one a ceiling, from rejoining at every collision. The rates are for 10 Pa of the vapour in 100 Pa of N2, and are forward ones alone, so less is lost where the products rejoin. Surfaces, chains and routes of several steps aren't counted, and can be far faster. Against 5 measured rates of silanes' and aluminium alkyls' eliminations at high pressure, the rates were off by a mean factor of 18.1 in ωB97M-V, 19.8 in PBE0-D3(BJ) and 86.0 in r²SCAN-D4. As free-energy barriers, in ωB97M-V, 8 differences between them of over 0.2 eV (0.68 on average) were 29% off, and 100% had the right sign. So ωB97M-V missed our pass mark (tenfold, with differences under 50% off and 85% right in sign). No transition metal's rate was checked, nor the slowing at low pressure. These rates aren't in the simulation.", "Ru(acac)2(CO)2": {"fastest_at_400_°C": "Ru(acac)2(CO)2 → Ru(acac)2(CO) + CO", "log10 of a ceiling on the calculated channels' forward rate per second at 200, 300 and 400 °C": {"ωB97M-V": [0.8, 3.8, 5.8], "PBE0-D3(BJ)": [-1.2, 2.2, 4.5], "r²SCAN-D4": [-3.8, 0.0, 2.6], "ωB97M(2)": [-1.1, 2.2, 4.6], "CCSD(T)": [-0.4, 2.8, 5.1]}}, "AlH3(N(CH3)3)": {"fastest_at_400_°C": "AlH3(N(CH3)3) → AlH3 + N(CH3)3", "log10 of a ceiling on the calculated channels' forward rate per second at 200, 300 and 400 °C": {"ωB97M-V": [2.3, 4.2, 5.3], "PBE0-D3(BJ)": [2.3, 4.2, 5.3], "r²SCAN-D4": [2.0, 4.1, 5.2], "ωB97M(2)": [2.2, 4.2, 5.3], "CCSD(T)": [2.1, 4.1, 5.3]}}}}, "simulated_growth": {"about": "Simulated every 25 °C. Growth is the metal's atoms a nm² in the last cycle, and counts from 0.15. It's unlimited, as in chemical vapour deposition, if it's over 30 or if a dose of the precursor by itself still deposits over a quarter as much after 200 to 1,900 s of it, on the shared steps, which lack any traps or routes that this cycle's add. That deposit may then still be changing, by tenfold or more. What one reactant deposits otherwise is named at about that share, and etching is a net loss of the metal. Such rates assume an endless supply of gas. Self-limited growth needn't be saturated, since the cycle may clear the residues that stop a reactant by itself. A window is where growth is self-limited, the metal's share of the deposit is within 9 at.% of the film's, the precursor doesn't go on depositing with its residues, and no foreign solid is named. One is named only if it's favoured at the end of every dose (in unlimited growth, of the precursor's), among the elements and the incomplete set of compounds, nearly all binary, that were calculated. The face also has to hold over one atom a nm² of each of its foreign elements, even if only in whole ligands, so a solid may be favoured within a window too. Of several, the one that gains most for each of its atoms is named, though another may be more stable. All four functionals put every checked deposition from a halide, a carbonyl or RuO4 too far uphill, by about half of its enthalpy's mean size, so a lack of growth, or etching, may be false even where they agree.", "doubt": "The precursor's carbon has no sink in the model's main runs, so any that stays shuts the face, and limits the growth by assumption. A lack of deposition by the precursor alone, or a window's upper end, is therefore no sign that it's stable. In the other limit, if its carbon can also become graphite with no barrier, which may be too easy, the precursor alone first goes on depositing at 175 °C in rev-vdW-DF2. Only bare C atoms and chains become graphite, so any other fragments can jam the face, and delay that by over 100 K.", "rev-vdW-DF2": {"outcomes": {"50 °C": "no growth of Ru, with solid C favoured", "75 °C": "no growth of Ru, with solid AlN favoured; the co-reactant by itself, from the clean face, goes on depositing its own metal", "100 to 125 °C": "the cycles deposit an excess of the co-reactant's metal, with solid Al2O3 favoured; the co-reactant by itself, from the clean face, goes on depositing its own metal", "150 to 350 °C": "the cycles deposit an excess of the co-reactant's metal, with solid AlN favoured; the co-reactant by itself, from the clean face, goes on depositing its own metal", "375 to 425 °C": "the cycles deposit an excess of the co-reactant's metal, with solid Ru2Al3 favoured; the co-reactant by itself, from the clean face, goes on depositing its own metal", "450 to 575 °C": "the cycles deposit an excess of the co-reactant's metal, with solid C favoured; the co-reactant by itself, from the clean face, goes on depositing its own metal", "600 to 650 °C": "the cycles deposit an excess of the co-reactant's metal, off the film's composition, with solid C favoured; the co-reactant by itself, from the clean face, goes on depositing its own metal"}, "°C": [100, 150, 200, 250, 300, 350, 400], "Ru in a cycle": [0, 0, 0, 0.0067, 0.058, 0.034, 0.0065], "Al in a cycle": [2.1, 120, 2800, 35000, 280000, 1600000, 7300000], "Ru from the precursor alone, with no sink for its carbon": [0, 0, 0, 0, 0, 0, 0], "Ru from the precursor alone, if its residues can form solids, and its carbon graphite, with no barrier": [0, 0.061, 2.5, 49, 460, 2900, 14000], "atoms from AlH3(N(CH3)3) alone, in one dose after a long exposure of the clean face": [2.5, 120, 2800, 35000, 280000, 1600000, 7300000], "C left in broken ligands by its first dose": [12, 14, 18, 14, 12, 12, 11], "at_75_°C_where_the_cycles_give_no_growth": {"left_on_each_nm2": {"Al*": 16, "CCO*": 4.5, "H*": 4.0, "CH*": 3.6}, "most_limiting_step": "Ru(CH3C(O)CHC(CH2)O)(acac)* → Ru(acac)* + CH3C(O)CHC(CH2)O*, in the dose and purge of AlH3(N(CH3)3). Its barrier on the bare face is 1.27 eV. Made ten times faster both ways, it raises the growth a few cycles later from 5.1e-06 to 4.9e-05, the most of 18 tried that pile up no residue. Over the last 20 of 200 more cycles the mean growth is 1.5e-05 with that haste, and 4.4e-06 without."}}, "r²SCAN+rVV10": {"outcomes": {"50 to 100 °C": "no growth of Ru, with solid C favoured", "125 °C": "no growth of Ru, with solid Al2O3 favoured; the co-reactant by itself, from the clean face, goes on depositing its own metal", "150 °C": "the cycles deposit an excess of the co-reactant's metal, with solid Al2O3 favoured; the co-reactant by itself, from the clean face, goes on depositing its own metal", "175 to 350 °C": "the cycles deposit an excess of the co-reactant's metal, with solid AlN favoured; the co-reactant by itself, from the clean face, goes on depositing its own metal", "375 to 450 °C": "the cycles deposit an excess of the co-reactant's metal, off the film's composition, with solid AlN favoured; the co-reactant by itself, from the clean face, goes on depositing its own metal", "475 to 575 °C": "the cycles deposit an excess of the co-reactant's metal, off the film's composition, with solid Ru2Al3 favoured; the co-reactant by itself, from the clean face, goes on depositing its own metal", "600 to 650 °C": "the cycles deposit an excess of the co-reactant's metal, with solid Ru2Al3 favoured; the co-reactant by itself, from the clean face, goes on depositing its own metal"}, "°C": [100, 150, 200, 250, 300, 350, 400], "Ru in a cycle": [0, 0, 0, 0, 0.012, 0.14, 0.23], "Al in a cycle": [0, 1.4, 38, 880, 10000, 80000, 450000], "Ru from the precursor alone, with no sink for its carbon": [0, 0, 0, 0, 0, 0, 0], "Ru from the precursor alone, if its residues can form solids, and its carbon graphite, with no barrier": [0, 0.011, 0.47, 11, 160, 1400, 8300], "atoms from AlH3(N(CH3)3) alone, in one dose after a long exposure of the clean face": [0, 1.6, 38, 880, 10000, 80000, 450000], "C left in broken ligands by its first dose": [13, 12, 16, 16, 12, 12, 12], "at_125_°C_where_the_cycles_give_no_growth": {"left_on_each_nm2": {"Al*": 16, "CCO*": 4.9, "H*": 4.3, "CH*": 3.7}, "most_limiting_step": "CO* → CO(g), in the dose and purge of AlH3(N(CH3)3). Its barrier on the bare face is 2.22 eV. Made ten times faster both ways, it raises the growth a few cycles later from 0.0006 to 0.0036, the most of 3 tried that pile up no residue. Over the last 20 of 200 more cycles the mean growth is 0.0014 with that haste, and 0.00046 without."}}, "optB88-vdW": {"outcomes": {"50 °C": "no growth of Ru, with solid C favoured", "75 °C": "no growth of Ru, with solid AlN favoured; the co-reactant by itself, from the clean face, goes on depositing its own metal", "100 °C": "the cycles deposit an excess of the co-reactant's metal, with solid Al2O3 favoured; the co-reactant by itself, from the clean face, goes on depositing its own metal", "125 °C": "the cycles deposit an excess of the co-reactant's metal, with solid C favoured; the co-reactant by itself, from the clean face, goes on depositing its own metal", "150 to 275 °C": "the cycles deposit an excess of the co-reactant's metal, with solid AlN favoured; the co-reactant by itself, from the clean face, goes on depositing its own metal", "300 to 425 °C": "the cycles deposit an excess of the co-reactant's metal, off the film's composition, with solid AlN favoured; the co-reactant by itself, from the clean face, goes on depositing its own metal", "450 °C": "the cycles deposit an excess of the co-reactant's metal, off the film's composition, with solid RuAl2 favoured; the co-reactant by itself, from the clean face, goes on depositing its own metal", "475 to 650 °C": "the cycles deposit an excess of the co-reactant's metal, off the film's composition, with solid C favoured; the co-reactant by itself, from the clean face, goes on depositing its own metal"}, "°C": [100, 150, 200, 250, 300, 350, 400], "Ru in a cycle": [0, 0, 0, 0.024, 0.35, 0.37, 0.32], "Al in a cycle": [8.8, 420, 8500, 97000, 710000, 3800000, 11000000], "Ru from the precursor alone, with no sink for its carbon": [0, 0, 0, 0, 0, 0, 0], "Ru from the precursor alone, if its residues can form solids, and its carbon graphite, with no barrier": [0, 0.21, 8.0, 130, 960, 4900, 22000], "atoms from AlH3(N(CH3)3) alone, in one dose after a long exposure of the clean face": [9.7, 420, 8500, 97000, 710000, 3800000, 11000000], "C left in broken ligands by its first dose": [12, 15, 17, 12, 12, 11, 11], "at_75_°C_where_the_cycles_give_no_growth": {"left_on_each_nm2": {"Al*": 16, "CH*": 3.8, "CO*": 3.8, "CCO*": 3.7}, "most_limiting_step": "CO* → CO(g), in the dose and purge of AlH3(N(CH3)3). Its barrier on the bare face is 1.99 eV. Made ten times faster both ways, it raises the growth a few cycles later from 0.00058 to 0.001, the most of 2 tried that pile up no residue. Over the last 20 of 200 more cycles the mean growth is 0.00081 with that haste, and 0.00016 without."}}, "RPBE": {"outcomes": {"50 to 75 °C": "no growth of Ru, with solid RuAl favoured", "100 °C": "no growth of Ru, with solid AlN favoured; the co-reactant by itself, from the clean face, goes on depositing its own metal", "125 °C": "the cycles deposit an excess of the co-reactant's metal, with solid RuAl2 favoured; the co-reactant by itself, from the clean face, goes on depositing its own metal", "150 °C": "the cycles deposit an excess of the co-reactant's metal, with solid AlN favoured; the co-reactant by itself, from the clean face, goes on depositing its own metal", "175 to 200 °C": "the cycles deposit an excess of the co-reactant's metal, with solid RuAl2 favoured; the co-reactant by itself, from the clean face, goes on depositing its own metal", "225 to 300 °C": "the cycles deposit an excess of the co-reactant's metal, with solid Ru2Al3 favoured; the co-reactant by itself, from the clean face, goes on depositing its own metal", "325 to 350 °C": "the cycles deposit an excess of the co-reactant's metal, with solid RuAl2 favoured; the co-reactant by itself, from the clean face, goes on depositing its own metal", "375 to 650 °C": "the cycles deposit an excess of the co-reactant's metal, with solid Ru2Al3 favoured; the co-reactant by itself, from the clean face, goes on depositing its own metal"}, "°C": [100, 150, 200, 250, 300, 350, 400], "Ru in a cycle": [0, 0, 0, 0, 0, 0, 0], "Al in a cycle": [0.73, 43, 1100, 15000, 130000, 810000, 3800000], "Ru from the precursor alone, with no sink for its carbon": [0, 0, 0, 0, 0, 0, 0], "Ru from the precursor alone, if its residues can form solids, and its carbon graphite, with no barrier": [0, 0, 0, 0, 0, 0, 0], "atoms from AlH3(N(CH3)3) alone, in one dose after a long exposure of the clean face": [0.73, 43, 1100, 15000, 130000, 810000, 3800000], "C left in broken ligands by its first dose": [0, 0, 0, 0, 0, 0, 0], "at_100_°C_where_the_cycles_give_no_growth": {"left_on_each_nm2": {"Al*": 16, "Al(N(CH3)3)*": 3.4}}}, "rev-vdW-DF2, if every adsorbate crowds every other": {"50 to 150 °C": "no growth of Ru, with solid C favoured", "175 to 650 °C": "no growth of Ru, with solid Ru2Al3 favoured"}}, "one_simulated_cycle": {"about": "Cycle 3 of rev-vdW-DF2's simulation at 400 °C, on each nm². Only the largest amounts are given.", "doses": [{"dose": "Ru(acac)2(CO)2", "gases_given_off_less_taken_up": {"H2(g)": 0.092, "CO(g)": 0.039, "N(CH3)3(g)": 0.0085, "Ru(acac)2(CO)2(g)": -0.0065}, "left_after_its_purge": {"Al*": 16, "C2*": 5.3, "Al(N(CH3)3)*": 3.0, "AlH*": 0.69, "C*": 0.54, "CHC*": 0.083}}, {"dose": "AlH3(N(CH3)3)", "gases_given_off_less_taken_up": {"H2(g)": 11000000, "AlH3(N(CH3)3)(g)": -7300000, "N(CH3)3(g)": 7300000, "HCN(g)": 55, "C2H4(g)": 55, "CH4(g)": 1.2, "C2H2(g)": 0.042}, "left_after_its_purge": {"Al*": 16, "C2*": 5.2, "Al(N(CH3)3)*": 3.0, "AlH*": 0.68, "C*": 0.58, "CHC*": 0.15}}]}, "simulated_window_up_to_400_°C": {"rev-vdW-DF2": "none", "r²SCAN+rVV10": "none", "optB88-vdW": "none", "RPBE": "none", "agreement": "No functional has one.", "rev-vdW-DF2, if every adsorbate crowds every other": "none"}}